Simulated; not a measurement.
{"formula": "Ba2LaFeO6", "space_group": "Fm-3m", "property": "altermagnetism and spin splitting", "method": {"name": "r²SCAN+U (U = 2.5 eV on Fe)", "program": "dft", "known_error": "Its classing of a given order agreed with a second analysis for all 137 antiferromagnets in our tests, so it is as sure as the calculated order and structure."}, "notes": ["In the calculated order, spins are opposed in half of the Fe–Fe pairs at 5.94 Å and in all at 8.41 Å. The real crystal's pattern can be another.", "The remaining notes are on the crystal's structure and ground state.", "In our tests on oxides, the gap in r²SCAN with a U missed measured ones by 0.5 eV on average, and was about as often too wide as too narrow.", "r²SCAN+U can choose the wrong magnetic order, or give one to a crystal that really has none."], "caution": "The crystal's structure or ground state is in some doubt; see the notes after the results.", "structure": {"cell": {"a": 8.406}, "sites": [["Ba", "8c", 0.25, 0.25, 0.25], ["La", "4a", 0, 0, 0], ["Fe", "4b", 0.5, 0.5, 0.5], ["O", "24e", 0.2767, 0, 0]], "relaxed_in": "r²SCAN+U (U = 2.5 eV on Fe)", "starting_structure": "a calculated one from the Alexandria database"}, "values": {"is_altermagnet": false, "largest_spin_moment_within_a_sphere_μB": 2.8}, "ground_state": {"method": "r²SCAN+U", "program": "dft", "energy_above_hull_meV_per_atom": 39, "magnetic_order": "antiferromagnetic"}, "notes_on_the_results": {"notes": ["It isn't an altermagnet, since a translation takes one spin's atoms to the other's, which makes the two spins' bands the same at every k-point. None of the orders that were searched is one.", "The remaining notes are on the crystal's structure and ground state.", "In rougher runs, whose k-points may differ, another magnetic order has nearly the lowest one's energy, and a gap in r²SCAN+U that is about 0.5 eV narrower."]}}